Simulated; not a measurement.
{"formula": "Mg14CrSb", "space_group": "P-6m2", "property": "Bader charges", "method": {"name": "r²SCAN, with Bader's analysis of the density", "program": "our DFT code", "known_error": "In our tests on over 100 crystals, our DFT code's and VASP's mean charges of an element differed by 0.01 e in the median, and by about 0.3 e at most, in perchlorates, where our DFT code's match a calculation with all the electrons."}, "notes": ["A Bader charge is not an oxidation state: in a salt it's usually smaller, and in an alloy it also counts how the atoms share the space.", "Our own script averages the atoms' charges, and gives any maximum of the density on a bond between two like atoms of a non-metal or metalloid to those atoms.", "Electrons between the atoms, as in an electride, count as an atom's unless the density has a maximum there.", "The values leave out spin–orbit coupling.", "The remaining notes are on the crystal's structure and ground state.", "r²SCAN puts the magnetic metals Cr, Fe and Co too low in energy beside many of their compounds, so one that has been made can seem unstable, most of all where that element is among its competing phases.", "r²SCAN can give a metal moments that are too large, or that the real one lacks, and can choose the wrong order."], "caution": "Some of these results are doubtful; see the notes after them.", "values": {"mean_charges_e": {"Mg": null, "Cr": -3.61, "Sb": -2.68}, "mean_basin_volumes_Å3": {"Mg": 13.2, "Cr": 55.7, "Sb": 50.3}, "electrons_outside_the_atoms_per_formula_unit": null}, "structure": {"cell": {"a": 6.317, "c": 10.204}, "sites": [["Mg", "2g", 0, 0, 0.2501], ["Mg", "3j", 0.8336, 0.1664, 0], ["Mg", "3k", 0.834, 0.166, 0.5], ["Mg", "6n", 0.4992, 0.5008, 0.245], ["Cr", "1c", "1/3", "2/3", 0], ["Sb", "1d", "1/3", "2/3", 0.5]], "relaxed_in": "r²SCAN", "starting_structure": "a calculated one from the Alexandria database"}, "ground_state": {"method": "r²SCAN", "program": "our DFT code", "energy_above_hull_meV_per_atom": 81, "magnetic_order": "antiferromagnetic"}, "notes_on_the_results": {"notes": ["The density has maxima away from the nuclei, whose 6.25 electrons per formula unit belong to no atom.", "Some are so faint that a small change of the density could remove them. Mg has +0.90 e with them and about +0.51 without, so its charge is not settled.", "The basins leave out 18% of the cell, where the density is under 0.001 electrons per bohr³ or belongs to no atom.", "The remaining notes are on the crystal's structure and ground state.", "A non-collinear magnetic order, of which none was calculated, is likely to be lower.", "In its magnetic order, a distortion strains the crystal by up to 0.3%, which is averaged out in the structure that is given."]}, "run_times": {"this_property": ["Our DFT code, r²SCAN single point with Bader charges (32 atoms, 320 k-points, spin-polarised): 4.4 min on 16 vCPUs (Intel Xeon)."]}}